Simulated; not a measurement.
{"formula": "HgPaI6", "space_group": "C2/m", "property": "relaxed structure and formation energy", "method": {"name": "r²SCAN+rVV10", "program": "dft", "known_error": "On compounds of Pa to Cm in our tests, with or without rVV10, it missed over 50 measured formation enthalpies by 0.07 to 0.08 eV per atom and 147 volumes by 2.2% on average. Its competing phases and elements may have used any of our builds. Put on one zero, their energies agreed within 0.13 meV per atom in nine of ten, but about one magnetic run in fifty ended in another state."}, "notes": ["DFT took every step of the relaxation. No distortion of lower symmetry was looked for, except any that an order of spins or orbitals brings, so the crystal may be unstable against one.", "The values with spin–orbit coupling rest on a further run, with no atom moved and the spins started along c. All the others leave it out. With Pa to Cm we haven't tested the coupling's effect on the formation energy against measurement, and it can differ much between functionals and between programs.", "The hull is built from a list of measured and predicted phases of these elements, in the same method. Most of those were relaxed by a learned potential and then loosely by DFT, which in a few left the potential's cell as it was.", "In our tests the cohesive energies of Th to Cm missed by up to 1 eV per atom.", "A label such as I1 counts that element's sites, in the structure's order.", "Our list of phases has no other structure of this formula, so none was compared.", "Few compounds of Pa have been made, so a missing competing phase is likelier than usual.", "A partly filled 5f shell has several states in r²SCAN, and a calculation can end in one that is up to 0.1 eV per atom above the lowest, with another gap and another ranking of the magnetic orders.", "The moments on protactinium are the spins alone, without the orbital moment, which opposes the spin and is usually as large or larger. The real moments on protactinium, and their order, may be quite different, or they may vanish.", "Protactinium has no stable isotope, so this crystal is radioactive.", "r²SCAN+rVV10 can choose the wrong magnetic order, or give one to a crystal that really has none."], "caution": "Some of these results are doubtful; see the notes after them.", "values": {"formation_energy_eV_per_atom": -0.781, "energy_above_hull_meV_per_atom": 67, "cohesive_energy_eV_per_atom": 2.82, "band_gap_eV": 0.1, "gap_is_direct": true, "least_direct_gap_eV": 0.1, "density_g_per_cm3": 5.99, "volume_Å3_per_atom": 41.35, "magnetic_order": "ferromagnetic", "kind_of_order_is_decided_in_this_method": false, "net_moment_μB_per_formula_unit": 1.0, "formation_energy_with_spin_orbit_eV_per_atom": -0.77, "band_gap_with_spin_orbit_eV": 0.0, "dimensions_of_bonding": 2, "is_polar": false, "nearest_neighbours_Å": {"Hg–I": 2.97, "Pa–I": 2.98}, "neighbours": {"Hg": "6 I (4 at 2.97 and 2 at 3.23 Å) [HgI₆ octahedron, angles 86 to 94°]", "Pa": "6 I (2 at 2.98 and 4 at 3.06 Å) [PaI₆ octahedron]", "I1": "1 Pa at 2.98 Å and 1 Hg at 3.23 Å", "I2": "1 Hg at 2.97 Å and 1 Pa at 3.06 Å"}, "lowest_mixture_of_other_formulas": [{"formula": "PaI5", "space_group": "P-1", "share_of_atoms": 0.75, "formation_energy_eV_per_atom": -1.032, "structure_is_by_analogy": true}, {"formula": "HgI", "space_group": "I4/mmm", "share_of_atoms": 0.25, "formation_energy_eV_per_atom": -0.295, "structure_is_from": "the Materials Project"}], "energy_above_that_mixture_meV_per_atom": 67, "lower_form_from_a_second_start": {"space_group": "P-1", "cell": {"a": 7.301, "b": 7.493, "c": 7.631, "alpha": 67.36, "beta": 74.68, "gamma": 61.05}, "sites": [["Hg", "1a", 0, 0, 0], ["Pa", "1g", 0, 0.5, 0.5], ["I", "2i", 0.0235, 0.2546, 0.2609], ["I", "2i", 0.3233, 0.0759, 0.7585], ["I", "2i", 0.3647, 0.5767, 0.2527]]}}, "structure": {"cell": {"a": 7.469, "b": 12.74, "c": 7.499, "beta": 112.01}, "sites": [["Hg", "2a", 0, 0, 0], ["Pa", "2d", 0, 0.5, 0.5], ["I", "4i", 0.2616, 0, 0.7411], ["I", "8j", 0.2604, 0.3296, 0.7562]], "relaxed_in": "r²SCAN+rVV10", "before_relaxation": {"source": "a calculated one from the Open Quantum Materials Database", "space_group": "C2/m", "cell": {"a": 7.914, "b": 13.745, "c": 7.874, "beta": 111.02}, "sites": [["Hg", "2a", 0, 0, 0], ["Pa", "2d", 0, 0.5, 0.5], ["I", "4i", 0.2732, 0, 0.7226], ["I", "8j", 0.231, 0.3455, 0.7347]]}}, "notes_on_the_results": {"notes": ["Another state ties with parallel spins, which are shown by convention.", "Through its 6 I, Hg shares edges with 2 Pa, and corners with 2 Pa. Through its 6 I, Pa shares edges with 2 Hg, and corners with 2 Hg.", "The strongest bonds, judged by their lengths, form layers, and the shortest contact between those is I–I at 4.20 Å.", "Started from a learned potential's guess instead, DFT relaxes the crystal into another form, with space group P-1 and 41.94 Å³ per atom, which is 5 meV per atom lower. That form is ferromagnetic, with moments of up to 1.03 μB within atomic spheres.", "Neighbours in that form: Hg has 6 I (2 at 2.74, 2 at 3.27 and 2 at 3.33 Å, the nearest two 180° apart). Pa has 6 I (2 at 2.98, 2 at 3.00 and 2 at 3.15 Å) [PaI₆ octahedron]. I1 has 1 Pa at 2.98 Å and 1 Hg at 3.33 Å. I2 has 1 Hg at 2.74 Å and 1 Pa at 3.15 Å. I3 has 1 Pa at 3.00 Å and 1 Hg at 3.27 Å.", "In that form the strongest bonds, judged by their lengths, form layers, and the shortest contact between those is I–I at 4.16 Å.", "The other values and the later notes are of the crystal, and not of that form.", "The formation energy is relative to solid Hg, tetragonal Pa and solid I₂.", "The magnetic order is undecided, since the lowest states are too close to rank with confidence. The spins lie 7.4 Å or more apart and hardly couple, so they would be paramagnetic at all but the lowest temperatures.", "The band gap is direct, at Γ. Both edges of the gap belong to the majority spin. The valence bands are as high at the zone-boundary point k = (0, 0, 0.5), to within 0.01 eV. r²SCAN puts the filled 5f levels of protactinium too high and the empty ones too low, so the real gap may be much wider than r²SCAN's, as it was by 1.5 to 2 eV in our tests of three dioxides. Here k is in the reciprocal axes of the conventional cell.", "With spin–orbit coupling it has no gap, as the valence and conduction bands, of both spins together, touch."]}, "run_times": {"relaxation_and_ground_state": ["The learned potential PET-MAD, first guess at the structure, which DFT may not use (8 atoms): 12 s on 4 vCPUs (Intel Xeon).", "r²SCAN+rVV10 single point, 12 runs (8 atoms): from 9 s (32 k-points, light settings) to 50 s (63 k-points, spin-polarised, light settings) on 4 vCPUs (Intel Xeon), summing to 4.6 min.", "r²SCAN+rVV10 single point, 19 runs (spin-polarised): from 6 s (16 atoms, 21 k-points, light settings) to 42 s (32 atoms, 16 k-points, light settings) on 16 vCPUs, summing to 7.0 min.", "r²SCAN+rVV10 relaxation, 17 runs (spin-polarised): from 17 s (8 atoms, 45 k-points, 2 steps) to 13 min (32 atoms, 32 k-points, 11 steps) on 16 vCPUs (Intel Xeon), summing to 37 min.", "r²SCAN+rVV10 single point with band energies, 3 runs (8 atoms, spin-polarised): from 17 s (84 k-points, bands at 14 k-points) to 1.9 min (288 k-points, bands at 242 k-points) on 16 vCPUs (Intel Xeon), summing to 2.9 min.", "r²SCAN+rVV10+SOC single point with band energies (8 atoms, 84 k-points, bands at 14 k-points): 90 s on 16 vCPUs (Intel Xeon).", "Together these used 13 vCPU-hours."]}}